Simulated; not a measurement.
{"formula": "Y2AgAl", "space_group": "P4/mmm", "property": "orbital make-up of the electronic states", "method": {"name": "r²SCAN, with Löwdin's projections of the states", "program": "our DFT code", "known_error": "In our tests on 61 crystals, our DFT code and VASP agreed within 0.05 eV on a centre and 1 point on a share nine times in ten, but another choice of orbitals often changes a share by 10 to 60% of itself, and typically moves a centre by 0.1 eV, or by 0.3 for an early metal's d and 0.7 for a metal's p."}, "notes": ["Our DFT code projects the states on free atoms' orbitals, made orthogonal by Löwdin's method, and our own script averages over energy, so counts and shares are approximate.", "A shell's centre is the mean energy of the middle 80% of its filled states, over all its element's atoms, and its marks are the means around their 10% and 90% points. Its count includes its share of the bonds, so a formally empty shell has one too.", "Energies are from the Fermi level, and states are counted down to −12 eV, or −17 for Y 4d and Al 3p. A shell may have gaps between its marks, so its centre is a mean and needn't be a level. Weight in a distant band can pull a mark far out, and the centre too.", "Densities of states are of both spins, and are converged to about 5%, except beside narrow peaks and in dips. Those at the Fermi level are averaged over about 0.1 eV, so beside a steep edge they take in its tail.", "The rest of the states lies in shells that aren't named, such as most elements' outer s, or in no orbital, as between the atoms. Most metals' empty p shells aren't projected on, so their neighbours' counts and shares take in part of that weight.", "The d shell of Y is wide enough to take in part of the neighbours' states, so its weight in the filled states and at the Fermi level can be too high."], "caution": "The crystal's structure or ground state is in some doubt; see the notes after the results.", "structure": {"cell": {"a": 5.162, "c": 3.604}, "sites": [["Y", "2e", 0, 0.5, 0.5], ["Ag", "1a", 0, 0, 0], ["Al", "1c", 0.5, 0.5, 0]], "relaxed_in": "r²SCAN", "starting_structure": "a calculated one from the Alexandria database"}, "values": {"filled_shells": {"Y 4d": {"electrons_per_atom": 2.1, "centre_eV": -1.95, "lower_mark_eV": -5.0, "upper_mark_eV": -0.2}, "Ag 4d": {"electrons_per_atom": 9.7, "centre_eV": -5.14, "lower_mark_eV": -5.4, "upper_mark_eV": -4.7}, "Al 3p": {"electrons_per_atom": 2.5, "centre_eV": -1.87, "lower_mark_eV": -4.4, "upper_mark_eV": -0.5}}, "states_at_the_fermi_level_per_eV_per_atom": 0.77, "mean_states_per_eV_per_atom_in_ranges_from_the_fermi_level": {"−1.5 to 0 eV": 0.62, "−0.3 to 0 eV": 0.68, "0 to 0.3 eV": 0.9, "0 to 1.5 eV": 0.83}, "shares_at_the_fermi_level_percent": {"Y 4d": 69, "Al 3p": 15, "Ag 4d": 4, "the rest": 12}, "states_at_the_fermi_level_per_eV_per_atom_of_its_element": {"Y 4d": 1.05, "Ag 4d": 0.11, "Al 3p": 0.47}}, "ground_state": {"method": "r²SCAN", "program": "our DFT code", "energy_above_hull_meV_per_atom": 25, "magnetic_order": "none"}, "notes_on_the_results": {"notes": ["Within 1.5 eV of the Fermi level the density of states, per eV and atom and averaged over about 0.1 eV, is highest (1.28) at +1.30 eV. Within 1.5 eV of the Fermi level it is lowest (0.39) at +0.75 eV.", "The remaining notes are on the crystal's structure and ground state.", "Another structure of this formula, one from Alexandria in space group P4/mmm too but with its atoms arranged differently, lies 15 meV per atom below the crystal."]}, "run_times": {"this_property": ["Our DFT code, r²SCAN single point with density of states (4 atoms, 490 k-points, 3,042-point k-mesh for the density of states): 36 s on 4 vCPUs (Intel Xeon)."]}}